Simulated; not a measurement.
{"formula": "SnS2O6F2", "space_group": "P2_1/c", "property": "band gap", "method": {"name": "HSE06, without phonons or spin–orbit coupling, but for the values that name the coupling", "program": "dft"}, "notes": ["The change that spin–orbit coupling makes to the gap is from HSE06 made self-consistent with it.", "Coordinates of k are in the reciprocal axes of the conventional cell."], "structure": {"cell": {"a": 5.161, "b": 9.409, "c": 13.729, "beta": 111.14}, "sites": [["Sn", "4e", 0.011, 0.1982, 0.1669], ["S", "4e", 0.1571, 0.1855, 0.9302], ["S", "4e", 0.4556, 0.0066, 0.6885], ["O", "4e", -0.026, 0.0654, 0.9005], ["O", "4e", 0.1113, 0.2052, 0.3512], ["O", "4e", 0.2022, 0.2435, 0.033], ["O", "4e", 0.2454, 0.0886, 0.7116], ["O", "4e", 0.3236, 0.584, 0.8259], ["O", "4e", 0.461, 0.1168, 0.2421], ["F", "4e", 0.2925, 0.5617, 0.0795], ["F", "4e", 0.4531, 0.1251, 0.9425]], "relaxed_in": "r²SCAN+rVV10", "starting_structure": "a measured one from the Crystallography Open Database"}, "values": {"band_gap_eV": 5.62, "gap_type": "indirect", "valence_top_at": "zone-boundary point k = (0.5, 0, 0)", "conduction_bottom_at": "zone-boundary point k = (0, 0.5, 0)", "least_direct_gap_eV": 5.8, "least_direct_gap_at": "zone-boundary point k = (0.5, 0, 0)", "band_gap_with_spin_orbit_eV": 5.57, "least_direct_gap_with_spin_orbit_eV": 5.72}, "ground_state": {"method": "r²SCAN+rVV10", "program": "dft", "energy_above_hull_meV_per_atom": 47, "band_gap_eV": 4.77, "band_gap_with_spin_orbit_eV": 4.71, "magnetic_order": "none"}, "notes_on_the_results": {"notes": ["The remaining notes are on the crystal's structure and ground state.", "Its volume ends 5% smaller than in the measured structure from which it began. The calculation leaves out thermal and zero-point expansion."], "on_the_method": {"known_error": "In our tests on crystals other than halides to which it gave 4 to 6 eV, HSE06 missed 14 measured band gaps by 0.4 eV on average, nearly always too narrow, and 28 edges of absorption by as much, either way."}}, "run_times": {"this_property": ["HSE06 single point with band energies, 2 runs (44 atoms): 25 s (6 k-points, bands at 2 k-points) and 73 s (8 k-points, bands at 5 k-points) on 16 vCPUs (AMD EPYC).", "HSE06+SOC single point with band energies (44 atoms, 6 k-points, bands at 2 k-points): 3.1 min on 16 vCPUs (AMD EPYC).", "Together these used 76 vCPU-minutes."]}}